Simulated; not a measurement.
{"series": "Ru(EtCp)(dmpd)* → Ru(cyclo[C(CHCH3)CHCHCHCH])(dmpd)* + H* (dmpd is 2,4-dimethylpentadienyl, C7H11) (EtCp is ethylcyclopentadienyl, C7H9) on Ru(0001)", "what_changes": "the layer that covers the face", "about": "These values are gathered from the members' own records, and the series may have further members that aren't given here. A pair of members is compared in the methods that have both. The methods disagree on it if two put it in opposite orders, each by more than any stated margin, and it's otherwise too close to tell if one is within that margin. Signs are counted likewise. A percentage is null where the mean size is within the margin. Agreement between methods doesn't show that they're right.", "quantities": [{"quantity": "the top above the free molecule, in eV", "methods_and_checks": ["Plane-wave PAW DFT. rev-vdW-DF2 made the structures and vibrations, from starts that learned potentials proposed, and r²SCAN+rVV10, optB88-vdW and RPBE are single points on those structures. optB88-vdW is close kin to rev-vdW-DF2, so their agreement shows little. RPBE has no dispersion, so it binds large fragments too weakly, to the slab and to each other. A star marks what is adsorbed. Energies are electronic, with no zero-point energy unless they say so. PET-MAD ran with D3 dispersion. A covered cell keeps its whole layer, and no barrier to getting through that is counted. Against 15 barriers of small molecules on Ru, Rh, Ir and NiAl, derived from measurements (three are those of functionals that match molecular beams, one of them RPBE), the mean absolute error was 0.41 eV (46% of the mean size) in rev-vdW-DF2, 0.50 (55%) in r²SCAN+rVV10, 0.35 (39%) in optB88-vdW and 0.16 (18%) in RPBE. On average rev-vdW-DF2 put the 7 from the gas 0.56 eV (77%) too low, the 5 splittings on the surface 0.29 eV (31%) too low and the 3 recombinations 0.28 eV (22%) too high. In rev-vdW-DF2, 29 differences between them of over 0.2 eV (0.87 on average) were 58% off, and 86% had the right sign. So rev-vdW-DF2 missed our pass mark (0.2 eV and 25%, with differences under 50% off and 85% right in sign). RPBE met it. Trends between faces are barely tested. No measured case had a halogen, a precursor or a large ligand, or was on Mo or a silicide. That check is of clean faces. Among spectators only two values were checked, water's binding among O on Ru and CO's barrier to burning among O on Rh (with 0.44 of a layer, against the measured 0.5), and the mean absolute error was 0.18 eV (20% of the mean size) in rev-vdW-DF2, 0.33 (37%) in r²SCAN+rVV10, 0.18 (21%) in optB88-vdW and 0.27 (30%) in RPBE. These are too few for a pass."], "members": [{"member": "none", "rev-vdW-DF2": -1.19, "r²SCAN+rVV10": -1.6, "optB88-vdW": -1.06, "RPBE": 1.18}, {"member": "(EtCp)*, 1 in the cell, or 0.6 a nm² (EtCp is ethylcyclopentadienyl, C7H9)", "note": "Its own record lists doubts.", "rev-vdW-DF2": -0.88, "r²SCAN+rVV10": -1.25, "optB88-vdW": -0.82, "RPBE": 1.54}, {"member": "dmpd*, 1 in the cell, or 0.6 a nm² (dmpd is 2,4-dimethylpentadienyl, C7H11)", "note": "Its own record lists doubts.", "rev-vdW-DF2": -0.91, "r²SCAN+rVV10": -1.29, "optB88-vdW": -0.85, "RPBE": 1.54}, {"member": "(EtCp)*, 2 in the cell, or 1.3 a nm² (EtCp is ethylcyclopentadienyl, C7H9)", "note": "Its own record lists doubts.", "rev-vdW-DF2": -0.74, "r²SCAN+rVV10": -1.07, "optB88-vdW": -0.73, "RPBE": 1.77}, {"member": "dmpd*, 2 in the cell, or 1.3 a nm² (dmpd is 2,4-dimethylpentadienyl, C7H11)", "note": "Its own record lists doubts.", "rev-vdW-DF2": -0.64, "r²SCAN+rVV10": -0.99, "optB88-vdW": -0.64, "RPBE": 2.04}, {"member": "NH*, 6 in the cell, or 3.8 a nm²", "note": "Its own record lists doubts.", "rev-vdW-DF2": -0.32, "r²SCAN+rVV10": -0.65, "optB88-vdW": -0.23, "RPBE": 2.08}, {"member": "H*, 8 in the cell, or 5.0 a nm²", "note": "Its own record lists doubts.", "rev-vdW-DF2": -1.13, "r²SCAN+rVV10": -1.53, "optB88-vdW": -1.01, "RPBE": 1.29}, {"member": "O*, 8 in the cell, or 5.0 a nm²", "note": "Its own record lists doubts.", "rev-vdW-DF2": -0.84, "r²SCAN+rVV10": -1.16, "optB88-vdW": -0.75, "RPBE": 1.58}, {"member": "CO*, 12 in the cell, or 7.5 a nm²", "note": "Its own record lists doubts.", "rev-vdW-DF2": -1.57, "r²SCAN+rVV10": -1.83, "optB88-vdW": -1.28, "RPBE": 2.58}, {"member": "NH*, 12 in the cell, or 7.5 a nm²", "note": "Its own record lists doubts. ", "rev-vdW-DF2": 0.02, "r²SCAN+rVV10": -0.32, "optB88-vdW": -0.09, "RPBE": 2.2}, {"member": "O*, 12 in the cell, or 7.5 a nm²", "note": "Its own record lists doubts.", "rev-vdW-DF2": -0.61, "r²SCAN+rVV10": -0.78, "optB88-vdW": -0.72, "RPBE": 1.55}, {"member": "H*, 16 in the cell, or 10.1 a nm²", "note": "Its own record lists doubts.", "rev-vdW-DF2": -0.8, "r²SCAN+rVV10": -1.2, "optB88-vdW": -0.7, "RPBE": 1.63}], "agreement": {"margin": 0.05, "all methods but RPBE": {"on_each_member's_sign": {"agree": 11, "disagree": 0, "too_close_to_tell": 1}, "on_each_pair's_order": {"agree": 55, "disagree": 1, "too_close_to_tell": 10}}, "all methods": {"on_each_member's_sign": {"agree": 0, "disagree": 12}, "on_each_pair's_order": {"agree": 40, "disagree": 14, "too_close_to_tell": 12}}, "r²SCAN+rVV10 against rev-vdW-DF2": {"on_each_member's_sign": {"agree": 11, "disagree": 0, "too_close_to_tell": 1}, "on_each_pair's_order": {"agree": 61, "disagree": 0, "too_close_to_tell": 5}, "mean_difference": -0.338, "mean_absolute_difference_as_percent_of_the_mean_size": 42.1, "mean_absolute_difference_in_changes_between_members_as_percent_of_their_mean_size": 15.7}, "optB88-vdW against rev-vdW-DF2": {"on_each_member's_sign": {"agree": 11, "disagree": 0, "too_close_to_tell": 1}, "on_each_pair's_order": {"agree": 56, "disagree": 0, "too_close_to_tell": 10}, "mean_difference": 0.0608, "mean_absolute_difference_as_percent_of_the_mean_size": 12.1, "mean_absolute_difference_in_changes_between_members_as_percent_of_their_mean_size": 25.9}, "RPBE against rev-vdW-DF2": {"on_each_member's_sign": {"agree": 0, "disagree": 11, "too_close_to_tell": 1}, "on_each_pair's_order": {"agree": 44, "disagree": 13, "too_close_to_tell": 9}, "mean_difference": 2.55, "mean_absolute_difference_as_percent_of_the_mean_size": 317.0, "mean_absolute_difference_in_changes_between_members_as_percent_of_their_mean_size": 89.9}}}]}